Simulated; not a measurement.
{"formula": "NaTlNpCl6", "space_group": "P-31c", "property": "Bader charges", "method": {"name": "r²SCAN+U (U = 1 eV on Np), with Bader's analysis of the density", "program": "our DFT code", "known_error": "In our tests on over 100 crystals, our DFT code's and VASP's mean charges of an element differed by 0.01 e in the median, and by about 0.3 e at most, in perchlorates, where our DFT code's match a calculation with all the electrons."}, "notes": ["A Bader charge is not an oxidation state: in a salt it's usually smaller, and in an alloy it also counts how the atoms share the space.", "Our own script averages the atoms' charges, and gives any maximum of the density on a bond between two like atoms of a non-metal or metalloid to those atoms.", "The values leave out spin–orbit coupling.", "The remaining notes are on the crystal's structure and ground state.", "The ground state's moments on neptunium are the spins alone, without the orbital moments that spin–orbit coupling brings. The real moments on neptunium, and their order, may be quite different, or they may vanish.", "With spin–orbit coupling a gap in r²SCAN+U is usually too narrow, so it needn't be nearer the real one than the gap without.", "r²SCAN+U can choose the wrong magnetic order, or give one to a crystal that really has none."], "caution": "The crystal's structure or ground state is in some doubt; see the notes after the results.", "values": {"mean_charges_e": {"Na": 0.89, "Tl": 0.81, "Np": 2.37, "Cl": -0.68}, "mean_basin_volumes_Å3": {"Na": 9.3, "Tl": 34.1, "Np": 18.4, "Cl": 36.3}}, "structure": {"cell": {"a": 7.098, "c": 13.499}, "sites": [["Na", "2c", "1/3", "2/3", 0.25], ["Tl", "2b", 0, 0, 0], ["Np", "2d", "2/3", "1/3", 0.25], ["Cl", "12i", 0.0195, 0.3757, 0.6389]], "relaxed_in": "r²SCAN+U (U = 1 eV on Np)", "starting_structure": "a calculated one from the Alexandria database"}, "ground_state": {"method": "r²SCAN+U", "program": "our DFT code", "energy_above_hull_meV_per_atom": 7, "magnetic_order": "ferromagnetic", "kind_of_order_is_decided_in_this_method": false}, "notes_on_the_results": {"notes": ["The basins leave out 5% of the cell, where the density is under 0.001 electrons per bohr³.", "The remaining notes are on the crystal's structure and ground state.", "The magnetic order is undecided, since the lowest states are too close to rank with confidence. The spins lie 7.1 Å or more apart and hardly couple, so they would be paramagnetic at all but the lowest temperatures."]}, "run_times": {"this_property": ["Our DFT code, r²SCAN+U single point with Bader charges (18 atoms, 75 k-points, spin-polarised): 30 s on 16 vCPUs (Intel Xeon)."]}}